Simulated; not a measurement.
{"formula": "Ag2SeO4", "space_group": "I-42m", "property": "effective masses", "method": {"name": "r²SCAN without spin–orbit coupling or phonons, as the bare bands' conductivity masses, averaged over each edge's carriers at 300 K", "program": "The DFT code and BoltzTraP2 26.3.1"}, "notes": ["A carrier's mass is the harmonic mean over directions.", "The distance to the next band is the least at one k-point, among the states within 0.1 eV of the edge.", "Coordinates of k are in the reciprocal axes of the conventional cell.", "The remaining notes are on the crystal's structure and ground state.", "r²SCAN puts Cu's and Ag's filled d levels too high, so such a compound's gap is typically 0.8 to 1.5 eV too narrow, and can close."], "caution": "Some of these results are doubtful; see the notes after them.", "values": {"electron_mass_mₑ": 0.39, "electron_masses_by_direction_mₑ": {"in the ab plane": 0.35, "along c": 0.48}, "electron_density_of_states_mass_mₑ": 0.38, "effective_density_of_conduction_states_at_300_K_per_cm3": 6e+18, "conduction_bottom_at": "Γ", "distance_to_the_next_conduction_band_eV": 4.51, "hole_mass_mₑ": 1.1, "hole_masses_by_direction_mₑ": {"in the ab plane": 0.78, "along c": 3.7}, "hole_density_of_states_mass_mₑ": 1.3, "effective_density_of_valence_states_at_300_K_per_cm3": 3.6e+19, "valence_top_at": "zone-boundary point k = (1, 0, 0)", "distance_to_the_next_valence_band_eV": 1.19}, "structure": {"cell": {"a": 6.122, "c": 5.948}, "sites": [["Ag", "4d", 0, 0.5, 0.25], ["Se", "2a", 0, 0, 0], ["O", "8i", 0.1587, 0.1587, 0.1558]], "relaxed_in": "r²SCAN", "starting_structure": "a calculated one from the Alexandria database"}, "ground_state": {"method": "r²SCAN", "program": "dft", "energy_above_hull_meV_per_atom": 29, "magnetic_order": "none"}, "notes_on_the_results": {"notes": ["The gap of these bands, 0.51 eV, is well under HSE06's with spin–orbit coupling, 1.73, so their edges may be other states than the real ones, or have other shapes.", "The remaining notes are on the crystal's structure and ground state.", "The crystal lies 29 meV per atom above another structure of this formula, a measured one (COD 7209359) in space group Fddd."], "on_the_method": {"known_error": "These bands' gap is far from HSE06's, which our tests don't cover, and a light band's mass can then be off by a factor of two or more."}}, "run_times": {"this_property": ["r²SCAN single point with band energies, 4 runs (7 atoms, 192 k-points): from 10 s (bands at 59 k-points) to 16 s (bands at 121 k-points) on 4 vCPUs (AMD EPYC), summing to 51 s.", "r²SCAN single point with band energies, 2 runs (7 atoms, 192 k-points, bands at 320 k-points): 9 to 14 s each on 16 vCPUs (AMD EPYC).", "BoltzTraP2, band interpolation and Boltzmann transport (7 atoms, 2 bands, 323 irreducible k-points): 13 s on 4 vCPUs (Intel Xeon).", "Together these used 10 vCPU-minutes."]}}